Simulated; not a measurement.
{"formula": "CeNiGe2", "space_group": "Cmcm", "property": "magnetic ground state among collinear orders", "method": {"name": "r²SCAN", "program": "dft", "known_error": "On compounds of Ce, Yb and the actinides in our tests, it told rightly whether a magnet has a net moment or is an antiferromagnet in 29 of 41, and gave moments to 30 of 43 that have no magnetic order."}, "notes": ["The moments are spins alone, and a site's is that within a sphere whose radius is about 0.4 of its atom's shortest bond.", "r²SCAN leaves the 4f electron of trivalent Ce at the Fermi level, which can make an insulator a metal. A partly filled 4f shell has several states in r²SCAN, and a calculation can end in one that is up to 0.1 eV per atom above the lowest.", "r²SCAN can give a metal moments that are too large, or that the real one lacks, and can choose the wrong order.", "The moment on Ce is the spin alone, without the orbital moment, which opposes the spin and is usually larger."], "caution": "Some of these results are doubtful; see the notes after them.", "values": {"magnetic_order": "antiferromagnetic", "kind_of_order_is_decided_in_this_method": true, "net_moment_μB_per_formula_unit": 0.0, "site_moments_μB": {"Ce": [0.88, -0.88]}, "list_of_orders": [{"order": "the ground state's order (spins opposed in 3/4 of the Ce–Ce pairs at 4.20 Å, all at 4.27 Å and half at 5.55 Å)", "energy_meV_per_magnetic_atom": -15.3}, {"order": "spins opposed in half of the Ce–Ce pairs at 4.20 Å, none at 4.27 Å and none at 5.55 Å", "energy_meV_per_magnetic_atom": -4.8}, {"order": "spins opposed in half of the Ce–Ce pairs at 4.20 Å, all at 4.27 Å and half at 5.55 Å", "energy_meV_per_magnetic_atom": -3.5}, {"order": "spins opposed in none of the Ce–Ce pairs at 4.20 Å, all at 4.27 Å and half at 5.55 Å", "energy_meV_per_magnetic_atom": -3.2}, {"order": "parallel spins", "energy_meV_per_magnetic_atom": 0}]}, "structure": {"cell": {"a": 4.269, "b": 16.62, "c": 4.209}, "sites": [["Ce", "4c", 0, 0.1093, 0.25], ["Ni", "4c", 0, 0.3175, 0.25], ["Ge", "4c", 0, 0.4573, 0.25], ["Ge", "4c", 0, 0.7502, 0.25]], "relaxed_in": "r²SCAN", "starting_structure": "a measured one from the Crystallography Open Database"}, "measured": ["The measured magnetic order of its Ce atoms is antiferromagnetic, down to 1.8 K, by magnetisation and heat capacity, on a polycrystal (Singh and Mukherjee, arXiv:1712.06394, 2017).", "A real order can be non-collinear, or repeat over a longer distance than any of the few arrangements that are calculated."], "ground_state": {"method": "r²SCAN", "program": "dft", "energy_above_hull_meV_per_atom": 0}, "notes_on_the_results": {"notes": ["By their coarse meshes of k-points, the list's energies can be several meV off.", "Spins are opposed in 3/4 of the Ce–Ce pairs at 4.20 Å and in all at 4.27 Å.", "This is the lowest state found from nine collinear starts. The list's distances and energies, per Ce, are from rougher runs with fewer k-points, on the structure relaxed from parallel spins. With the full k-points, and relaxed only where that promised a gain, this state lies 15.5 meV per Ce below parallel spins. Relaxing this order promised next to no gain, so its structure is the one to which the parallel start relaxed. The list leaves out further states, from −0.8 up."]}}